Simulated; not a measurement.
{"material": "amorphous Ge₁₅P₁₀Se₄₀Te₃₅", "nominal_atomic_percent": {"Ge": 15.0, "P": 10.0, "Se": 40.0, "Te": 35.0}, "how_its_cells_were_made": "A learned potential (a NEP) cooled 6 melts of about 100 atoms (starting temperature 1200 K) at 0.7 K/ps, under 0.3 GPa, and another, PET-MAD, annealed them. VASP, in r²SCAN+rVV10 without spin, then relaxed each glass's atoms and volume at 0 K. The melts were cooled under a load, which was chosen to bring six trial glasses near their measured densities. So fast a quench leaves more disorder than a real glass has, and the composition may really crystallise or unmix.", "cell": "Number 2 of 6. One cell's values scatter about the glass's.", "atoms_in_the_cell": {"Ge": 15, "P": 10, "Se": 40, "Te": 35}, "structure": {"method": "A learned potential's quench, last relaxed in r²SCAN+rVV10 by our DFT code.", "cubic_cell_side_angstrom": 14.856, "positions_angstrom": {"Ge": [[5.16, 11.56, 1.99], [10.08, 12.68, 10.38], [7.3, 8.13, 9.04], [6.71, 12.63, 14.39], [13.88, 4.26, 2.27], [9.57, 6.42, 3.49], [13.4, 1.95, 4.83], [2.2, 5.03, 13.05], [2.35, 12.36, 7.47], [2.64, 8.97, 2.32], [3.86, 10.71, 5.26], [6.87, 11.23, 10.93], [8.27, 8.39, 5.52], [9.66, 6.28, 9.85], [11.13, 12.73, 2.93]], "P": [[11.46, 2.86, 12.16], [10.25, 11.86, 0.06], [11.84, 1.76, 10.26], [12.89, 14.78, 10.88], [12.88, 4.94, 9.59], [14.07, 0.4, 12.69], [12.42, 4.86, 11.78], [8.86, 4.55, 0.75], [3.96, 8.13, 13.82], [1.8, 8.58, 13.6]], "Se": [[3.19, 8.55, 4.6], [9.74, 10.98, 2.14], [3.81, 10.48, 7.63], [11.98, 13.25, 0.71], [5.96, 11.23, 4.21], [3.46, 14.08, 8.71], [14.57, 14.75, 4.95], [11.55, 2.25, 6.23], [6.32, 8.41, 6.88], [7.34, 5.81, 9.71], [9.66, 8.49, 8.98], [0.19, 3.57, 5.44], [4.32, 6.13, 12.9], [5.43, 13.78, 1.19], [2.31, 12.5, 5.07], [6.67, 5.01, 0.43], [7.78, 7.98, 3.23], [10.73, 6.33, 12.01], [9.78, 6.56, 5.86], [11.18, 13.93, 12.12], [6.95, 12.1, 8.73], [5.9, 9.07, 10.74], [1.81, 8.77, 11.33], [13.0, 2.03, 2.49], [11.54, 7.22, 2.33], [0.62, 6.69, 13.68], [13.73, 2.84, 9.52], [8.82, 13.66, 14.52], [11.42, 12.02, 8.62], [12.84, 1.98, 13.74], [0.04, 12.39, 8.17], [9.08, 10.93, 11.71], [6.54, 10.42, 0.41], [9.37, 10.42, 5.99], [2.82, 11.25, 1.69], [9.11, 4.17, 2.99], [1.74, 3.15, 14.48], [5.65, 12.81, 12.26], [4.21, 7.59, 1.19], [10.85, 4.68, 8.55]], "Te": [[6.14, 4.51, 6.08], [14.73, 14.83, 7.53], [0.5, 12.21, 12.75], [11.63, 9.47, 5.16], [0.76, 0.05, 1.0], [13.86, 10.48, 1.14], [13.12, 8.24, 9.78], [7.88, 2.65, 9.12], [2.34, 14.04, 13.91], [5.78, 1.97, 12.76], [3.45, 6.15, 9.25], [9.81, 0.03, 3.51], [3.84, 3.37, 7.05], [1.46, 6.51, 7.41], [1.63, 4.23, 1.93], [1.38, 1.08, 11.67], [11.34, 14.65, 7.29], [5.23, 14.46, 6.92], [2.2, 4.05, 10.62], [3.7, 1.22, 5.31], [5.42, 2.13, 10.0], [8.87, 14.36, 6.01], [12.85, 10.49, 11.39], [13.5, 5.43, 4.57], [0.18, 8.88, 7.87], [8.54, 2.41, 12.43], [5.35, 3.44, 1.94], [8.09, 14.21, 9.62], [12.79, 11.91, 4.78], [9.02, 2.09, 0.29], [12.53, 9.27, 13.91], [2.45, 11.19, 11.07], [4.84, 5.34, 3.83], [0.14, 8.34, 2.39], [12.26, 5.45, 0.63]]}}, "density": {"method": "The volume that VASP's r²SCAN+rVV10 gave after the learned potential's quench.", "known_error": "It was about 4% under the measured density in 32 chalcogenide glasses and films.", "g_per_cm3": 4.57}, "thermal_conductivity": {"method": "Calculated by the harmonic theory of Allen and Feldman, in r²SCAN+rVV10 without spin, by our plane-wave PAW DFT code. That relaxed the cell's atoms again at its volume, to 0.003 eV/Å, and found its force constants by perturbation theory, at 300 eV and Γ. They were interpolated to 4×4×4 wavevectors. The long-ranged forces of the Born charges are left out in this cell, where the filled and empty levels at that k-point, which may be a defect's, lie within 0.5 eV, and the levels there are smeared by 0.05 eV. A mode's diffusivity sums its couplings to the others by the heat flux, and we gave that sum's delta function a Gaussian's standard deviation of 0.34 meV, which is four spacings of the lower half of the modes. The modes have Bose–Einstein statistics, and the structure is frozen at every temperature. Anharmonicity, the long free paths of sound waves, any electrons' heat and a film's interfaces are left out.", "known_error": "It usually reads low, and it failed its check on changes. For about 35 chalcogenide glasses and films at room temperature, it gave a median of about 0.75 of the measured value, and 0.6 to 1.15 for eight in ten. Most bulk selenides read about 0.7, as did Ge₂Sb₂Te₅, the best-measured film, while one laboratory's films and two Te-rich glasses mostly read high. It followed the changes among bulk Ge–Ga–Se glasses, but among like tellurides it did worse than assuming none. Other temperatures are unchecked, and many such glasses soften or crystallise below 600 K.", "at_300_k_w_per_m_k": 0.116, "along_x_y_and_z_at_300_k_w_per_m_k": [0.102, 0.13, 0.117], "by_temperature_w_per_m_k": {"100 K": 0.109, "150 K": 0.113, "200 K": 0.115, "250 K": 0.116, "300 K": 0.116, "400 K": 0.117, "500 K": 0.117, "600 K": 0.117}}, "run_times": ["r²SCAN+rVV10 relaxation, perturbation theory and Allen–Feldman sums in our DFT code (100 atoms): 912 s on 16 vCPUs (AMD EPYC)."]}